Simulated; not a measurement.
{"formula": "CsBaAsS4", "space_group": "Pnma", "property": "electric field gradients and quadrupole couplings", "method": {"name": "r²SCAN+rVV10", "program": "dft", "known_error": "In our tests on 74 crystals, 83 quadrupole couplings of various elements lay typically 10% from the measured ones, and within 25% four times in five, though small ones can be far off."}, "notes": ["The gradients are for atoms at rest. Vzz is the tensor's principal value of largest size. A coupling is the size of eQVzz/h, for the isotope's tabulated quadrupole moment Q (Stone, IAEA, INDC(NDS)-0833, 2021). A site's number counts its element's sites in the structure's order.", "The remaining notes are on the crystal's structure and ground state.", "The gap in r²SCAN+rVV10 is typically 20 to 30% too narrow, by our tests."], "caution": "Some of these results are doubtful; see the notes after them.", "structure": {"cell": {"a": 11.857, "b": 6.909, "c": 10.041}, "sites": [["Cs", "4c", 0.0708, 0.25, 0.1327], ["Ba", "4c", 0.1521, 0.25, 0.6015], ["As", "4c", 0.329, 0.25, 0.8836], ["S", "4c", 0.4217, 0.25, 0.0693], ["S", "4c", 0.437, 0.25, 0.7094], ["S", "8d", 0.2249, 0.5063, 0.8693]], "relaxed_in": "r²SCAN+rVV10", "starting_structure": "a measured one from the Crystallography Open Database"}, "values": {"sites": {"Cs": {"Vzz_1e21_V_per_m2": -5.91, "asymmetry": 0.66, "isotope": "133Cs", "quadrupole_coupling_size_MHz": 0.49, "highest_NQR_line_MHz": 0.1}, "Ba": {"Vzz_1e21_V_per_m2": -6.75, "asymmetry": 0.34, "isotope": "137Ba", "quadrupole_coupling_size_MHz": 38.5, "highest_NQR_line_MHz": 19.6}, "As": {"Vzz_1e21_V_per_m2": -0.4, "asymmetry": 0.91, "Vzz_axis": "along b", "isotope": "75As", "quadrupole_coupling_size_MHz": 2.98, "highest_NQR_line_MHz": 1.69}, "S1": {"Vzz_1e21_V_per_m2": 20.7, "asymmetry": 0.04, "isotope": "33S", "quadrupole_coupling_size_MHz": 34.8, "highest_NQR_line_MHz": 17.4}, "S2": {"Vzz_1e21_V_per_m2": 21.2, "asymmetry": 0.2, "isotope": "33S", "quadrupole_coupling_size_MHz": 35.5, "highest_NQR_line_MHz": 17.9}, "S3": {"Vzz_1e21_V_per_m2": 21.0, "asymmetry": 0.12, "isotope": "33S", "quadrupole_coupling_size_MHz": 35.2, "highest_NQR_line_MHz": 17.7}}}, "ground_state": {"method": "r²SCAN+rVV10", "program": "dft", "energy_above_hull_meV_per_atom": 0, "magnetic_order": "none"}, "notes_on_the_results": {"notes": ["By Löwdin's projections, As's p orbital along the axis of Vzz holds 0.91 electrons, and the two across it 0.92 each on average. These counts move charge from anions to cations, so they compare only between sites with like neighbours, and to about 0.03 electron. In our tests an imbalance of under 0.2 electron followed the gradient poorly.", "Where the asymmetry is near 1, Vzz's sign and axis say little."]}, "run_times": {"this_property": ["r²SCAN+rVV10 single point with electric field gradients (28 atoms, 54 k-points): 18 s on 16 vCPUs (AMD EPYC).", "r²SCAN+rVV10 single point (28 atoms, 54 k-points): 30 s on 16 vCPUs (AMD EPYC).", "Together these used 13 vCPU-minutes."]}}